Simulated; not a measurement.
{"subject": "Diffusion of one C adatom on bare InAs(110)", "series": ["Adatoms on bare InAs(110), in which the adatom changes", "C adatoms on bare faces of compounds and semiconductors, in which the substrate changes"], "substrate": "The cell has In₃₀As₃₀ and one adatom, in 12.90 × 12.16 Å at 90°, and is 24.6 Å high. The slab was cut from the bulk crystal, with 5 atomic layers and a bare, relaxed back. The lowest 2 are held. Its lattice constants are r²SCAN+rVV10's. The clean slab was relaxed in each semilocal method, also from one random shake, which found nothing lower by over 0.02 eV.", "method": {"r²SCAN+rVV10": "Plane-wave PAW in the DFT code, with a cutoff of 450 eV (the middle of a smooth one), 2 × 2 k-points shifted off Γ, Gaussian smearing of 0.01 eV extrapolated to zero, and a dipole correction. Spin is collinear, with a free moment. Each site and saddle is converged to 0.03 eV/Å on DFT's own forces, and each saddle's DFT curvature along its path is negative or nearly zero, unless a doubt says otherwise. Forces had an SCF tolerance of 1e-6 eV an atom, which is looser than the default. Each energy had the default, and the program's search for lower electronic states.", "rev-vdW-DF2": "Converged in the same way in the same cell, with a cutoff of 420 eV. Its points began at r²SCAN+rVV10's, and it had no search of its own for other sites or paths.", "PBEsol": "Converged in the same way in the same cell, with a cutoff of 420 eV. Its points began at r²SCAN+rVV10's, and it had no search of its own for other sites or paths.", "HSE06+D3(BJ)": "Single points on r²SCAN+rVV10's structures, at 420 eV, with the search for lower electronic states. D3 has its published weights, under which its coefficients can jump along a path, so the barriers are HSE06's without it. Only each route's highest saddle was repeated.", "search": "The learned potential PET-MAD-S v1.6.0 and then PET-OMAD-S v1.0.0, corrected to this case's 164 r²SCAN+rVV10 points, proposed the structures. From 16 unlike places it found 7 sites and traced 9 paths between sites. Exchange with the surface's atoms isn't covered. Every energy here is DFT's, but which sites a saddle joins, and the stability of each point in other directions, rest on that corrected potential. Further rounds let routes stop at minima beneath the surface that lie above the lowest site, but DFT converged no lower route, so the sites and routes are the earlier rounds'.", "left_out": "The energies have no zero-point or thermal part, and no spin–orbit coupling. The cell is neutral, and the surface has no defects but those named."}, "known_errors": ["Against 87 measured barriers on flat faces, mostly of metals, r²SCAN+rVV10's median error is 26% (0.08 eV), more often too high than too low, which misses our mark of 20%. Between cases that share an adatom or a substrate and differ by over 0.1 eV, it has the right order in 169 of 186 pairs, with a mean error of 47% of the mean difference. The measurements have errors too, and those of different laboratories sometimes differ severalfold. Only 9 of them aren't on metals (Ge(001), Si(001), TiO2(110), graphene), and there the median error is 31% (0.09 eV), or 26% in PBEsol.", "Against 26 measured adsorption energies of metal atoms, nearly all on metals, r²SCAN+rVV10's median error is 26% (0.53 eV; always guessing the measured median gives 15%), and it binds too strongly in 21. That misses our mark of 10%.", "A harder search from other starts, begun on another potential, was made for 19 random cases of this sort (4 slower ones, on the less symmetric faces above all, had not ended, and may do worse). It changed 1 of 18 barriers by over 0.03 eV (+0.12 eV), and 3 more had a value in only one of the searches. Rearranged structures are only met by chance, and it met one over 0.1 eV below the usual search's lowest in 4 of those cases. In one its lowest site was 0.1 eV (3%) lower.", "Thicker or wider slabs of this sort weren't tried with an adatom."], "meanings": "An adsorption energy is from the clean slab and the free atom, and is negative where the atom binds. A barrier for hopping is the highest saddle on the lowest route that was found from the adatom's lowest site to a copy of it, less that site's energy. A structure counts as rearranged, and not as a site, if an atom of the slab has left its place, or if the adatom lies over 2 Å below where it would touch the slab from above (by covalent radii).", "doubts": ["Some of these results are doubtful; see the notes after them."], "energies_eV": {"barrier for hopping, in the easiest direction": {"r²SCAN+rVV10": 0.962, "rev-vdW-DF2": 0.966, "PBEsol": 0.947, "HSE06": 1.037}, "barrier for hopping, in any other direction": {"r²SCAN+rVV10": 1.612, "rev-vdW-DF2": 1.819, "PBEsol": 1.822, "HSE06": 1.652}, "adsorption energy": {"r²SCAN+rVV10": -3.518, "rev-vdW-DF2": -3.894, "PBEsol": -4.239, "HSE06+D3(BJ)": -3.476}, "adsorption energy in the rearranged structure": {"r²SCAN+rVV10": -4.183}}, "agreement_between_methods": ["The barrier for hopping spans 0.090 eV among these 4 methods, or 9% of their mean size.", "The adsorption energy spans 0.763 eV among these 4 methods, or 20% of their mean size.", "They agree on the sign of each energy that more than one of them gives."], "routes_in_r²SCAN+rVV10": {"barrier for hopping, in the easiest direction": "The route runs along the [1-10] chains. On the corrected potential the route has 5 moves, of 0.4, 0.5, 2.5, 2.5 and 0.5 Å, and advances by (4.3, 0.0) Å.", "barrier for hopping, in any other direction": "The route runs across the [1-10] chains. On the corrected potential the route has 5 moves, of 3.0, 1.6, 1.1, 2.5 and 0.5 Å, and advances by (0.0, 6.1) Å."}, "sites_and_saddles_in_r²SCAN+rVV10": {"lowest site": {"nearest_neighbours_A": "1 As at 1.83, 1 In at 2.20, 1 In at 2.21", "height_over_the_clean_slab's_outermost_atom_A": 0.02, "most_displaced_atom_of_the_slab": "As, by 1.01 Å, with its neighbours 1 C at 1.83, 1 In at 2.66, 1 In at 2.92 Å", "adatom's_Bader_charge_e": -1.13, "adatom's_Hirshfeld_moment_muB": 0.0, "highest_filled_and_lowest_empty_level_at_the_sampled_k_points_from_the_vacuum_eV": {"r²SCAN+rVV10": [-4.83, -3.95], "HSE06+D3(BJ)": [-4.97, -3.64]}, "atoms_around_the_adatom_A": "C 0.00 0.00 0.00; As 0.47 1.76 -0.10; In 2.07 -0.68 -0.36; In -2.06 -0.47 -0.64; In -0.37 2.59 -2.49; As 1.96 -2.27 -2.45; As -2.32 -2.30 -2.48"}, "saddle of the hop in the easiest direction": {"energy_over_the_lowest_site_eV": 0.962, "nearest_neighbours_A": "1 As at 1.90, 1 In at 2.08", "height_over_the_clean_slab's_outermost_atom_A": -0.63, "most_displaced_atom_of_the_slab": "In, by 0.85 Å", "adatom's_Bader_charge_e": -0.81, "adatom's_Hirshfeld_moment_muB": 0.06, "highest_filled_and_lowest_empty_level_at_the_sampled_k_points_from_the_vacuum_eV": {"r²SCAN+rVV10": [-4.97, -3.98], "HSE06+D3(BJ)": [-5.18, -3.68]}, "adatom's_rough_share_of_the_motion_along_the_path": 0.41, "atoms_around_the_adatom_A": "C 0.00 0.00 0.00; As 0.16 -0.55 -1.81; In 1.03 1.77 0.35; As -1.55 2.65 0.53; In -1.90 -2.17 -1.78; In 2.44 -1.99 -1.65; As -1.84 -3.29 0.63; In -3.72 1.40 -0.12; In 0.37 1.08 -3.92; As 2.50 -3.30 0.65"}, "saddle of the hop in another direction": {"energy_over_the_lowest_site_eV": 1.612, "nearest_neighbours_A": "1 As at 1.91", "height_over_the_clean_slab's_outermost_atom_A": 1.24, "most_displaced_atom_of_the_slab": "As, by 0.35 Å", "adatom's_Bader_charge_e": -0.57, "adatom's_Hirshfeld_moment_muB": 1.3, "cell's_moment_muB": 2.0, "highest_filled_and_lowest_empty_level_at_the_sampled_k_points_from_the_vacuum_eV": {"r²SCAN+rVV10": [-4.7, -4.04], "HSE06+D3(BJ)": [-4.85, -3.9]}, "adatom's_rough_share_of_the_motion_along_the_path": 0.71, "atoms_around_the_adatom_A": "C 0.00 0.00 0.00; As -0.99 -0.63 -1.51; In 1.33 -1.70 -1.94; As 3.37 -0.34 -1.19; In -1.02 0.94 -3.67; In -3.34 -1.79 -1.95"}, "other site 1": {"energy_over_the_lowest_site_eV": 0.545, "nearest_neighbours_A": "1 As at 1.84, 1 In at 2.10", "height_over_the_clean_slab's_outermost_atom_A": -0.94, "most_displaced_atom_of_the_slab": "In, by 0.81 Å", "adatom's_Bader_charge_e": -0.89, "adatom's_Hirshfeld_moment_muB": 1.25, "cell's_moment_muB": 2.0, "highest_filled_and_lowest_empty_level_at_the_sampled_k_points_from_the_vacuum_eV": {"r²SCAN+rVV10": [-4.92, -3.85]}, "atoms_around_the_adatom_A": "C 0.00 0.00 0.00; As -0.01 -0.84 -1.64; In -0.01 1.95 0.78; In 2.22 -2.25 -1.41; In -2.24 -2.25 -1.41; In -0.01 0.96 -3.62; As 2.32 3.07 1.08; As -2.34 3.07 1.08; As 2.16 -3.44 0.96; As -2.18 -3.44 0.96"}, "rearranged structure": {"energy_over_the_lowest_site_eV": -0.665, "nearest_neighbours_A": "1 As at 1.81, 1 In at 2.19, 1 In at 2.20", "height_over_the_clean_slab's_outermost_atom_A": -0.73, "most_displaced_atom_of_the_slab": "As, by 1.57 Å, with its neighbours 1 C at 1.81, 1 In at 2.61 Å", "adatom's_Bader_charge_e": -1.19, "adatom's_Hirshfeld_moment_muB": 0.0, "highest_filled_and_lowest_empty_level_at_the_sampled_k_points_from_the_vacuum_eV": {"r²SCAN+rVV10": [-5.05, -3.81]}, "atoms_around_the_adatom_A": "C 0.00 0.00 0.00; As -0.48 -1.09 1.36; In -0.46 1.46 -1.56; In 2.04 -0.83 -0.14; In -2.89 -1.19 0.35; As 1.80 -2.90 -1.70; As -0.39 0.15 -3.86; As 1.67 3.10 -1.66; As 4.04 0.46 0.77; As -2.58 -2.86 -1.67"}}, "clean_surface": {"band_edges_on_a_Γ_centred_2x2_mesh_from_the_vacuum_eV": {"r²SCAN+rVV10": [-5.1, -4.14], "HSE06+D3(BJ)": [-5.23, -3.97]}, "the_same_at_the_k_points_of_the_adatom's_runs,_which_can_miss_the_edges": {"r²SCAN+rVV10": [-5.4, -3.71], "HSE06+D3(BJ)": [-5.54, -3.54]}}, "free_atom": {"moment_muB": {"r²SCAN+rVV10": 2.0, "rev-vdW-DF2": 2.0, "PBEsol": 2.0, "HSE06+D3(BJ)": 2.0}}, "notes_on_the_results": {"doubts": ["r²SCAN+rVV10 converged on a lower minimum than the one given, which the search's last paths don't include, so it may have missed a lower site.", "The search met a structure in which the atom has gone beneath the surface, or displaced or reacted with its atoms, and which is 0.67 eV lower in r²SCAN+rVV10. So any barriers are those of a metastable adatom, and the barrier to that structure, which wasn't calculated, may be lower.", "In r²SCAN+rVV10 a path between sites that is lower than the hop leads down into a rearranged structure, on the corrected potential. It wasn't counted as a hop, so the atom may well sink or react before it hops, and no rates are given.", "In r²SCAN+rVV10, rev-vdW-DF2, PBEsol and HSE06+D3(BJ) the spin differs between a site and its saddle. The barrier assumes that it changes freely, and a crossing of the two states elsewhere on the path could lie higher."]}, "run_times": ["r²SCAN+rVV10 relaxation of a clean slab (60 atoms): 108 s on 16 vCPUs (AMD EPYC).", "search for sites and paths on the learned potential PET-MAD-S v1.6.0 (61 atoms): 520 s on 8 vCPUs (AMD EPYC).", "r²SCAN+rVV10 single points that steer the search in the DFT code, 45 runs (61 atoms): 118 to 844 s each on 16 vCPUs (AMD EPYC, AMD EPYC 9755, Intel Xeon, Intel Xeon 6975P-C).", "search for sites and paths on the learned potential PET-OMAD-S v1.0.0, corrected to the DFT points so far, 6 runs (61 atoms): 668 to 2,189 s each on 16 vCPUs (AMD EPYC, Intel Xeon).", "r²SCAN+rVV10 points that settle a minimum, and its search for lower states, in the DFT code, 5 runs (61 atoms): 339 to 802 s each on 16 vCPUs (AMD EPYC, Intel Xeon).", "r²SCAN+rVV10 points that settle a saddle, and its search for lower states, in the DFT code, 12 runs (61 atoms): 222 to 1,311 s each on 16 vCPUs (AMD EPYC, Intel Xeon).", "search for sites and paths on the learned potential PET-OMAD-S v1.0.0, corrected to the DFT points so far, 4 runs (61 atoms): 287 to 2,610 s each on 8 vCPUs (AMD EPYC).", "r²SCAN+rVV10 single point of a clean slab, with the search for lower states, in the DFT code (60 atoms): 151 s on 16 vCPUs (AMD EPYC).", "r²SCAN+rVV10 states of a free atom in the DFT code (1 atoms): 32 s on 8 vCPUs (AMD EPYC).", "r²SCAN+rVV10 single point of a clean slab, for its band edges, in the DFT code (60 atoms): 16 s on one H200.", "r²SCAN+rVV10 single points for the adatom's vibrations in the DFT code, 2 runs (61 atoms): 234 to 480 s each on 16 vCPUs (AMD EPYC 9755, Intel Xeon).", "rev-vdW-DF2 relaxation of a clean slab, 2 runs (60 atoms): 60 to 90 s each on 16 vCPUs (AMD EPYC).", "rev-vdW-DF2 single point of a clean slab, with the search for lower states, in the DFT code (60 atoms): 99 s on 16 vCPUs (AMD EPYC).", "rev-vdW-DF2 states of a free atom in the DFT code (1 atoms): 68 s on 8 vCPUs (AMD EPYC).", "rev-vdW-DF2 points that settle a minimum, and its search for lower states, in the DFT code (61 atoms): 315 s on 16 vCPUs (Intel Xeon).", "rev-vdW-DF2 points that settle a saddle, and its search for lower states, in the DFT code, 2 runs (61 atoms): 324 to 502 s each on 16 vCPUs (AMD EPYC, Intel Xeon).", "PBEsol relaxation of a clean slab, 2 runs (60 atoms): 11 to 75 s each on 16 vCPUs (AMD EPYC).", "PBEsol single point of a clean slab, with the search for lower states, in the DFT code (60 atoms): 97 s on 16 vCPUs (AMD EPYC).", "PBEsol states of a free atom in the DFT code (1 atoms): 39 s on 8 vCPUs (AMD EPYC).", "PBEsol points that settle a minimum, and its search for lower states, in the DFT code (61 atoms): 213 s on 16 vCPUs (Intel Xeon).", "PBEsol points that settle a saddle, and its search for lower states, in the DFT code, 2 runs (61 atoms): 251 to 504 s each on 16 vCPUs (AMD EPYC, Intel Xeon).", "HSE06+D3(BJ) single point of a clean slab, with the search for lower states, in the DFT code (60 atoms): 39 s on one H200.", "HSE06+D3(BJ) states of a free atom in the DFT code (1 atoms): 35 s on 8 vCPUs (AMD EPYC 9755).", "HSE06+D3(BJ) single point of a clean slab, for its band edges, in the DFT code (60 atoms): 11 s on one H200.", "HSE06+D3(BJ) single points, with the search for lower states, in the DFT code (61 atoms): 159 s on one H100."]}